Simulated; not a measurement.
{"formula": "RbYP4O12", "space_group": "P2_1/c", "property": "refractive index and optical absorption", "method": {"name": "r²SCAN by independent particles, moved to HSE06's gap, without excitons, local fields, phonons or spin–orbit coupling", "program": "dft", "known_error": "In our tests on 54 crystals with direct gaps over 1.2 eV, it missed the refractive index measured below the gap by 3% on average, while Abbe numbers were about a quarter too high, and absorption near the edge was often only half the measured."}, "notes": ["The onsets share the error of HSE06's gap. In our tests on 19 crystals other than halides to which it gave over 6 eV, HSE06 missed the measured gap, mostly an edge of absorption, by 0.65 eV on average, and was usually too narrow.", "The remaining notes are on the crystal's structure and ground state.", "The gap in r²SCAN is typically 20 to 30% too narrow, by our tests."], "values": {"refractive_index_at_long_wavelengths": 1.61, "electronic_permittivity": 2.58, "refractive_index_at_589_nm": 1.62, "birefringence_at_long_wavelengths": 0.009, "birefringence_at_589_nm": 0.009, "abbe_number": 80, "onset_of_direct_absorption_at_1_per_μm_eV": 8.18, "onset_above_band_gap_eV": 0.61, "onset_of_direct_absorption_at_10_per_μm_eV": 8.46, "direct_absorption_at_589_nm_per_μm": 0, "efficiency_of_an_ideal_solar_cell_0.5_μm_thick_by_direct_absorption_percent": 0.0}, "structure": {"cell": {"a": 10.301, "b": 8.882, "c": 12.766, "beta": 124.44}, "sites": [["Rb", "4e", 0.2361, 0.0647, 0.0431], ["Y", "4e", 0.3159, 0.7276, 0.8171], ["P", "4e", 0.0248, 0.0247, 0.2784], ["P", "4e", 0.1984, 0.6096, 0.0235], ["P", "4e", 0.3248, 0.1715, 0.3655], ["P", "4e", 0.3884, 0.093, 0.7416], ["O", "4e", 0.0376, 0.5483, 0.8995], ["O", "4e", 0.0713, 0.586, 0.7172], ["O", "4e", 0.134, 0.5934, 0.3029], ["O", "4e", 0.1547, 0.1564, 0.3425], ["O", "4e", 0.1626, 0.7118, 0.0966], ["O", "4e", 0.2669, 0.0483, 0.5963], ["O", "4e", 0.2782, 0.2089, 0.7546], ["O", "4e", 0.2987, 0.6669, 0.9828], ["O", "4e", 0.3695, 0.0289, 0.3326], ["O", "4e", 0.4247, 0.5402, 0.3245], ["O", "4e", 0.4289, 0.2429, 0.4921], ["O", "4e", 0.4784, 0.6787, 0.7438]], "relaxed_in": "r²SCAN", "starting_structure": "a calculated one from the Materials Project"}, "ground_state": {"method": "r²SCAN", "program": "dft", "energy_above_hull_meV_per_atom": 0, "magnetic_order": "none"}, "notes_on_the_results": {"notes": ["Every transition is moved up by 1.15 eV, which makes the least direct gap 7.59 eV, as in HSE06. That is also its band gap, to within 0.02 eV.", "The transition across r²SCAN's least direct gap, at Γ, is forbidden or nearly so: its Kane energy 2|p|²/m is under 0.01 eV. The first transition at that point whose mean Kane energy is 1 eV or more lies 0.93 eV higher.", "Direct absorption that is under 1 per μm, but can still matter in a thick piece, begins at the least direct gap of 7.59 eV.", "Some polarisation reaches 1 per μm at 8.11 eV, and at 8.20 eV all of them do, a spread of 0.08 eV. The first polarisation lies nearly perpendicular to the bc plane and the last along c, 87° apart.", "Up to 15 eV, the mean ε₂, smoothed by 0.1 eV, has a peak of 3.0 at 11.5 eV."]}, "run_times": {"this_property": ["HSE06 single point with band energies (72 atoms, 8 k-points, bands at 5 k-points): 2.8 min on 32 vCPUs (Intel Xeon).", "r²SCAN single point with independent-particle optics (72 atoms, 24 k-points, 12-point k-mesh for the optics, 466 bands, k·p interpolation between the k-points): 2.4 min on 16 vCPUs (Intel Xeon).", "r²SCAN single point with independent-particle optics (72 atoms, 24 k-points, 1 k-point for the optics, 163 empty bands): 91 s on 16 vCPUs (Intel Xeon).", "Together these used 2.5 vCPU-hours."]}}